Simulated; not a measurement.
{"formula": "Eu2YTaO6", "space_group": "P2_1/c", "property": "altermagnetism and spin splitting", "method": {"name": "r²SCAN", "program": "dft", "known_error": "Its classing of a given order agreed with a second analysis for all 137 antiferromagnets in our tests, so it is as sure as the calculated order and structure."}, "notes": ["The values leave out spin–orbit coupling.", "The remaining notes are on the crystal's structure and ground state.", "r²SCAN can make the volume of a compound of divalent Eu 5% too small.", "r²SCAN puts europium's filled 4f states too high, so the real gap may be much wider than r²SCAN's.", "With spin–orbit coupling a gap in r²SCAN is usually too narrow, so it needn't be nearer the real one than the gap without.", "r²SCAN can choose the wrong magnetic order, or give one to a crystal that really has none."], "caution": "The crystal's structure or ground state is in some doubt; see the notes after the results.", "structure": {"cell": {"a": 5.759, "b": 5.888, "c": 10.001, "beta": 124.89}, "sites": [["Eu", "4e", 0.2625, 0.0464, 0.7497], ["Y", "2a", 0, 0, 0], ["Ta", "2d", 0.5, 0, 0.5], ["O", "4e", 0.1729, 0.029, 0.2658], ["O", "4e", 0.2702, 0.6947, 0.0472], ["O", "4e", 0.3613, 0.2235, 0.0522]], "relaxed_in": "r²SCAN", "starting_structure": "a guess, made by putting other elements into another crystal's structure, and relaxing or resizing it with learned potentials"}, "values": {"is_altermagnet": false, "largest_spin_moment_within_a_sphere_μB": 6.67, "best_other_order_less_best_altermagnet_meV_per_magnetic_atom": -2.9}, "ground_state": {"method": "r²SCAN", "program": "dft", "energy_above_hull_meV_per_atom": 0, "magnetic_order": "antiferromagnetic"}, "notes_on_the_results": {"notes": ["In the calculated order, spins are opposed in all of the Eu–Eu pairs at 4.02 Å and in all at 4.14 Å. The real crystal's pattern can be another.", "It isn't an altermagnet, since an inversion takes one spin's atoms to the other's, which makes the two spins' bands the same at every k-point. Of the orders that were searched, the best altermagnet lies 2.9 meV per Eu higher. That compares the best order of each sort on the structure and k-points of the search's rougher runs, and so leaves out what each gains by relaxing.", "The remaining notes are on the crystal's structure and ground state.", "Learned potentials relaxed some other structures of this formula and put them higher, and DFT didn't calculate them, so one may still be lower.", "Going by its formulas, the lowest mixture of competing phases holds more trivalent Eu than the crystal does. r²SCAN binds that ion too weakly, and so puts the crystal too low against that mixture."]}}